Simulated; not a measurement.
{"formula": "Ba7Au5", "space_group": "C2/m", "property": "orbital make-up of the electronic states", "method": {"name": "r²SCAN, with Löwdin's projections of the states", "program": "our DFT code", "known_error": "In our tests on 61 crystals, our DFT code and VASP agreed within 0.05 eV on a centre and 1 point on a share nine times in ten, but another choice of orbitals often changes a share by 10 to 60% of itself, and typically moves a centre by 0.1 eV, or by 0.3 for an early metal's d and 0.7 for a metal's p."}, "notes": ["Our DFT code projects the states on free atoms' orbitals, made orthogonal by Löwdin's method, and our own script averages over energy, so counts and shares are approximate.", "A shell's centre is the mean energy of the middle 80% of its filled states, over all its element's atoms, and its marks are the means around their 10% and 90% points. Its count includes its share of the bonds, so a formally empty shell has one too.", "Energies are from the Fermi level, and states are counted down to −12 eV, or −17 for Ba 5p. A shell may have gaps between its marks, so its centre is a mean and needn't be a level. Weight in a distant band can pull a mark far out, and the centre too.", "Densities of states are of both spins, and are converged to about 5%, except beside narrow peaks and in dips. Those at the Fermi level are averaged over about 0.1 eV, so beside a steep edge they take in its tail.", "The rest of the states lies in shells that aren't named, such as most elements' outer s, or in no orbital, as between the atoms. Most metals' empty p shells aren't projected on, so their neighbours' counts and shares take in part of that weight.", "The empty d shell of Ba is projected on for the shares, and not for the counts.", "The d shell of Ba is wide enough to take in part of the neighbours' states, so its weight at the Fermi level can be too high.", "These states are calculated without spin–orbit coupling, which would split Au 5d and Ba 5p."], "structure": {"cell": {"a": 15.526, "b": 4.598, "c": 14.125, "beta": 104.33}, "sites": [["Ba", "2a", 0, 0, 0], ["Ba", "4i", 0.1542, 0, 0.5494], ["Ba", "4i", 0.2397, 0, 0.857], ["Ba", "4i", 0.4598, 0, 0.716], ["Au", "2d", 0, 0.5, 0.5], ["Au", "4i", 0.2011, 0, 0.3153], ["Au", "4i", 0.3831, 0, 0.0756]], "relaxed_in": "r²SCAN", "starting_structure": "a calculated one from the Alexandria database"}, "values": {"filled_shells": {"Ba 5p": {"electrons_per_atom": 6.0, "centre_eV": -14.44, "lower_mark_eV": -14.6, "upper_mark_eV": -14.3}, "Au 5d": {"electrons_per_atom": 9.9, "centre_eV": -4.71, "lower_mark_eV": -5.0, "upper_mark_eV": -4.5}}, "states_at_the_fermi_level_per_eV_per_atom": 0.64, "mean_states_per_eV_per_atom_in_ranges_from_the_fermi_level": {"−1.5 to 0 eV": 0.5, "−0.3 to 0 eV": 0.68, "0 to 0.3 eV": 0.71, "0 to 1.5 eV": 1.28}, "shares_at_the_fermi_level_percent": {"Ba 5d": 62, "Au 5d": 1, "the rest": 36}, "states_at_the_fermi_level_per_eV_per_atom_of_its_element": {"Ba 5d": 0.69, "Au 5d": 0.022}}, "ground_state": {"method": "r²SCAN", "program": "our DFT code", "energy_above_hull_meV_per_atom": 14, "magnetic_order": "none"}, "notes_on_the_results": {"notes": ["Within 1.5 eV of the Fermi level the density of states, per eV and atom and averaged over about 0.1 eV, is highest (1.65) at +1.30 eV. Unaveraged, it is under 0.002, as in a gap or a very light band, from about −3.42 to −1.42 eV."]}, "run_times": {"this_property": ["Our DFT code, r²SCAN single point with density of states, 2 runs (12 atoms, 192 k-points, 1,125-point k-mesh for the density of states): 93 s to 1.9 min each on 16 vCPUs (AMD EPYC).", "Of these, the runs added for the analysis of the shells (methods run: r²SCAN) used 25 vCPU-minutes.", "Of these, the runs added for the analysis of the Fermi level (methods run: r²SCAN) used 30 vCPU-minutes.", "A calculation may also rest on runs that weren't added for it."]}}